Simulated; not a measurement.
{"step": "Al(CH3)3F* → Al(CH3)3* + F*", "face": "Ru(0001)", "about": "Part of a network of reactions for the thermal atomic layer deposition of Ru on itself. The slab was cut from the crystal at rev-vdW-DF2's lattice (a = 2.711, c = 4.276 Å), and is 6.4 Å thick, with its lowest 50% of atoms held. In rev-vdW-DF2's tests of this slab with Cl, CO and an adatom, a finer k-mesh than the energies' moved an energy of adsorption by up to 0.01 eV (0.5%), a wider cell (where the site was the same) by 0.01 eV (0.6%), and more held layers by 0.07 eV (3.3%), where the percentages are of those energies' mean size.", "method": "Plane-wave PAW DFT in our DFT code. rev-vdW-DF2 made the structures and vibrations, from starts that learned potentials proposed, and r²SCAN+rVV10, optB88-vdW and RPBE are single points on those structures. optB88-vdW is close kin to rev-vdW-DF2, so their agreement shows little, and RPBE has no dispersion, so it binds large fragments too weakly. A star marks what is adsorbed. Each fragment is alone in its cell on a clean face, where a film that grows is crowded and rough. Energies are electronic, with no zero-point energy unless they say so. The slab is Ru64, with its lowest 32 atoms held, in a cell of 1.02 nm² by 25 Å, with a dipole correction. Its k-mesh is 2×2 shifted for structures and 3×3 shifted for energies, which are extrapolated from a Gaussian smearing of 0.2 eV. Each energy had a search for lower electronic states. rev-vdW-DF2's also tested for a magnet, and the other methods have spin only where it found one. Wavenumbers are with the slab held still, so by the reduced mass the stretch of a bond to one of its atoms is too low, by up to about half where that atom is much the lighter. Reactants and products are each at their lowest found, and apart, from runs that aren't among those timed here. For a metal complex that any cycle doses, a whole silane, H2, O2, O3 and N2O, that is only among the forms in which it lands from the gas. Atoms count as bonded within 1.22 times the sum of their covalent radii plus 0.1 Å, and hollows of different stacking aren't told apart.", "search": "The learned potential PET-MAD began 36 scans and 80 guesses with the bonds half made, and refined the lowest. Another learned potential climbed from 32 copies of the lowest tops. A second search began from a low pose of Al(CH3)3F* that DFT had relaxed, and DFT also tried pulling that apart. DFT tried 5 of the lowest paths, and a lower one may exist. Moves between sites and conformers are taken to be faster than the step. One calculator jumped between all these structures, which is the likely cause of any warning on its trajectory's energy.", "known_errors": ["Against 15 barriers of small molecules on Ru, Rh, Ir and NiAl, derived from measurements (three are those of functionals that match molecular beams, one of them RPBE), the mean absolute error was 0.41 eV (46% of the mean size) in rev-vdW-DF2, 0.50 (55%) in r²SCAN+rVV10, 0.35 (39%) in optB88-vdW and 0.16 (18%) in RPBE. On average rev-vdW-DF2 put the 7 from the gas 0.56 eV (77%) too low, the 5 splittings on the surface 0.29 eV (31%) too low and the 3 recombinations 0.28 eV (22%) too high. In rev-vdW-DF2, 29 differences between them of over 0.2 eV (0.87 on average) were 58% off, and 86% had the right sign. So rev-vdW-DF2 missed our pass mark (0.2 eV and 25%, with differences under 50% off and 85% right in sign). RPBE met it. Trends between faces are barely tested. No measured case had a halogen, a precursor or a large ligand, or was on Mo or a silicide.", "In all 26 whole reactions that were checked against tabulated enthalpies (of metal halides, carbonyls and RuO₄), all four methods put the way from the gaseous precursor to the film too far uphill, by a mean 1.6 to 1.9 eV a molecule (47% to 57% of the mean size). Their spread doesn't show this error, and how it's shared among the steps is unknown.", "A random 162 steps were searched again on PET-MAD alone, about three times as hard and from another seed. In rev-vdW-DF2 its top was over 0.1 eV lower (about 14% of a typical barrier) in 24, and that much higher in 11. Only 10 of the lower ones were converged saddles that lead to the products, and those were at most 0.5 eV lower.", "As a test of the program alone, VASP made r²SCAN+rVV10 single points on the same structures for 1099 steps of smaller fragments without spin. Its barriers differed from our DFT code's by a mean 0.004 eV (0.6% of their mean size), and by at most 0.03."], "outcome": "In DFT a rough band between a minimum of the reactants and one of the products showed no saddle above both, so the top is the highest minimum on it.", "top_above_the_reactants_eV": {"rev-vdW-DF2": 1.19, "r²SCAN+rVV10": 1.22, "optB88-vdW": 1.22, "RPBE": 1.21, "range": "0.03 eV, 2% of their mean size (0.03 eV without RPBE)"}, "reaction_energy_eV": {"rev-vdW-DF2": 1.46, "r²SCAN+rVV10": 1.4, "optB88-vdW": 1.41, "RPBE": 1.46, "range": "0.06 eV, 4% of their mean size (0.06 eV without RPBE)", "signs": "agree"}, "rates": {"about": "By transition-state theory, at kT/h over the highest in free energy of the top and the two sides, with no tunnelling, diffusion or count of equivalent paths. Where two fragments meet, a constant is per site, and is to be multiplied by both coverages. The adsorbate's atoms vibrate harmonically on a rigid slab, with imaginary modes and those under 50 cm⁻¹ raised to that, which understates the entropy of what is loosely bound.", "°C": [200, 300, 400], "backward": "In every method its free energy only falls, so it's at the theory's ceiling of kT/h, about 1e13 per s."}, "in_rev-vdW-DF2": {"apart": {"Al(CH3)3F*": "Al to 3 Ru; C to 2 Ru (×2); H to 1 Ru (×2); F to 1 Ru", "Al(CH3)3*": "Al to 3 Ru; C to 1 Ru (×3)", "F*": "F to 3 Ru"}, "along_the_path": {"before": {"eV_against_the_top_on_the_structures_mesh": -1.17, "parting_Al1–F14_Å": 1.76, "bonded": "Al to 3 Ru; C to 2 Ru (×2); H to 1 Ru (×2); F to 1 Ru"}, "top": {"eV_against_the_top_on_the_structures_mesh": 0.0, "parting_Al1–F14_Å": 3.21, "bonded": "Al to 3 Ru; C to 2 Ru (×2); H to 1 Ru (×2); F to 3 Ru"}, "after": {"eV_against_the_top_on_the_structures_mesh": 0.0, "parting_Al1–F14_Å": 3.21, "bonded": "Al to 3 Ru; C to 2 Ru (×2); H to 1 Ru (×2); F to 3 Ru"}}, "at_the_top": {"bonds_to_the_slab_Å": {"Al1–Ru(s)": [2.49, 2.49, 2.59], "C6–Ru(s)": [2.21, 2.33], "H9–Ru(s)": [1.88], "C10–Ru(s)": [2.21, 2.33], "H12–Ru(s)": [1.88], "F14–Ru(s)": [2.22, 2.32, 2.34]}, "own_bonds_Å": {"Al1–C2": 1.96, "C6–H9": 1.18, "C10–H12": 1.18}, "bader_charge_e": -0.1, "bader_charges_e": {"Al1": 1.88, "C2": -0.72, "C6": -0.35, "C10": -0.35, "F14": -0.66}, "work_function_eV": {"clean": 5.3, "with_it": 4.53}, "d_band_centre_of_the_bonded_atoms_when_clean_eV": -1.46, "largest_move_of_a_slab_atom_Å": 0.14, "wavenumbers_cm-1": "24i 47 69 76 83 108 129 136 182 237 241 257 318 334 336 396 397 625 626 636 649 650 796 796 1176 1231 1231 1312 1313 1395 1397 1477 1478 2199 2203 2892 2893 2937 2959 2959 3013 3022", "structure_Å": "Al1 0.00 0.00 2.00; C2 -0.13 0.07 3.95; H3 0.73 -0.42 4.42; H4 -1.05 -0.42 4.30; H5 -0.16 1.12 4.30; C6 -0.87 -2.63 1.91; H7 -0.02 -2.81 2.59; H8 -1.67 -2.11 2.47; H9 -1.30 -3.72 1.88; C10 1.85 2.06 1.91; H11 1.00 2.49 2.48; H12 2.57 2.99 1.88; H13 2.43 1.42 2.59; F14 -2.78 1.58 1.72; Ru(s) -0.12 -1.60 0.10; Ru(s) -1.49 0.86 0.06; Ru(s) 1.32 0.91 0.10; Ru(s) -1.43 -3.85 0.01; Ru(s) 2.62 3.16 0.01; Ru(s) -4.16 0.85 0.01; Ru(s) -2.82 3.17 0.00"}}, "notes": ["Past the top further bonds part, to give Al(CH3)* + 2 CH3* + F*, so the path doesn't end at the equation's products, and any backward rate follows only from detailed balance. ", "In rev-vdW-DF2, r²SCAN+rVV10, optB88-vdW, RPBE the top lies below the reactants or the products, so the barrier is only the rise to the higher of those."], "doubts": ["Some of these results are doubtful; see the notes after them."], "notes_on_the_results": {"doubts": ["Al(CH3)3F* is 1.31 eV higher in rev-vdW-DF2 in the lowest pose found with no bond past the usual limit.", "Al(CH3)3F* has a pose 0.19 eV lower in rev-vdW-DF2 that counts as broken, though its Al–C distance is only 2.76 Å, so its energy depends on where a bond is taken to end."]}, "run_times": ["a search for a fragment's poses with the learned potential PET-MAD (78 atoms): 1,143 s on 16 vCPUs (Intel Xeon).", "a search for a step's saddles with the learned potential PET-MAD, 2 runs (78 atoms): 1,081 to 1,564 s each on 16 vCPUs (Intel Xeon).", "rev-vdW-DF2 search for a saddle and its ends in our DFT code, with the learned potential PET-MAD choosing the steps, 3 runs (78 atoms): 1,514 to 2,481 s each on 16 vCPUs (AMD EPYC, Intel Xeon).", "rev-vdW-DF2 relaxation of a slab in our DFT code (64 atoms): 29 s on 16 vCPUs (AMD EPYC).", "rev-vdW-DF2 single point on a slab in our DFT code, with a search for lower electronic states, 3 runs (64 to 78 atoms): 18 to 535 s each on 16 vCPUs (AMD EPYC).", "r²SCAN+rVV10 single point on a slab in our DFT code, with a search for lower electronic states, 2 runs (64 to 78 atoms): 115 to 268 s each on 16 vCPUs (AMD EPYC, Intel Xeon).", "optB88-vdW single point on a slab in our DFT code, with a search for lower electronic states, 2 runs (64 to 78 atoms): 35 to 198 s each on 16 vCPUs (AMD EPYC, Intel Xeon).", "RPBE single point on a slab in our DFT code, with a search for lower electronic states, 2 runs (64 to 78 atoms): 31 to 45 s each on 16 vCPUs (AMD EPYC).", "searches for saddles and their ends with a learned potential, and not DFT (78 atoms): 36 s on one shared H100.", "rev-vdW-DF2 force constants of an adsorbate by finite differences in our DFT code, 3 runs (78 atoms): 411 to 1,130 s each on 16 vCPUs (AMD EPYC, Intel Xeon)."]}